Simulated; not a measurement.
{"formula": "Ba6SbP3", "space_group": "P2_1/m", "property": "electric field gradients and quadrupole couplings", "method": {"name": "r²SCAN+rVV10", "program": "dft", "known_error": "In our tests on 74 crystals, 83 quadrupole couplings of various elements lay typically 10% from the measured ones, and within 25% four times in five, though small ones can be far off."}, "notes": ["The gradients are for atoms at rest. Vzz is the tensor's principal value of largest size. A coupling is the size of eQVzz/h, for the isotope's tabulated quadrupole moment Q (Stone, IAEA, INDC(NDS)-0833, 2021). A site's number counts its element's sites in the structure's order.", "Spin–orbit coupling is left out, which can move the gradients at and beside Sb. In our tests it moved some heavy elements' by next to nothing, and Bi's in Bi₂Se₃ by over half.", "The remaining notes are on the crystal's structure and ground state.", "Without spin–orbit coupling, a narrow gap in r²SCAN+rVV10 of a compound of Sb, Te, Hg or Tl can be too wide as well as too narrow."], "structure": {"cell": {"a": 12.9, "b": 4.836, "c": 13.345, "beta": 107.23}, "sites": [["Ba", "2e", 0.0307, 0.25, 0.398], ["Ba", "2e", 0.103, 0.25, 0.9432], ["Ba", "2e", 0.3789, 0.25, 0.5447], ["Ba", "2e", 0.58, 0.25, 0.9104], ["Ba", "2e", 0.6998, 0.25, 0.242], ["Ba", "2e", 0.7778, 0.25, 0.7271], ["Sb", "2e", 0.4408, 0.25, 0.3008], ["P", "2e", 0.0466, 0.25, 0.1693], ["P", "2e", 0.3376, 0.25, 0.912], ["P", "2e", 0.816, 0.25, 0.4945]], "relaxed_in": "r²SCAN+rVV10", "starting_structure": "a calculated one from the Alexandria database"}, "values": {"sites": {"Ba1": {"Vzz_1e21_V_per_m2": -5.26, "asymmetry": 0.26, "isotope": "137Ba", "quadrupole_coupling_size_MHz": 30.0, "highest_NQR_line_MHz": 15.2}, "Ba2": {"Vzz_1e21_V_per_m2": -7.93, "asymmetry": 0.09, "isotope": "137Ba", "quadrupole_coupling_size_MHz": 45.2, "highest_NQR_line_MHz": 22.6}, "Ba3": {"Vzz_1e21_V_per_m2": 11.5, "asymmetry": 0.1, "isotope": "137Ba", "quadrupole_coupling_size_MHz": 65.4, "highest_NQR_line_MHz": 32.8}, "Ba4": {"Vzz_1e21_V_per_m2": 12.2, "asymmetry": 0.04, "isotope": "137Ba", "quadrupole_coupling_size_MHz": 69.6, "highest_NQR_line_MHz": 34.8}, "Ba5": {"Vzz_1e21_V_per_m2": 13.2, "asymmetry": 0.71, "isotope": "137Ba", "quadrupole_coupling_size_MHz": 75.2, "highest_NQR_line_MHz": 40.6}, "Ba6": {"Vzz_1e21_V_per_m2": 13.1, "asymmetry": 0.01, "isotope": "137Ba", "quadrupole_coupling_size_MHz": 74.5, "highest_NQR_line_MHz": 37.2}, "Sb": {"Vzz_1e21_V_per_m2": -3.47, "asymmetry": 0.38, "Vzz_axis": "along b", "isotope": "121Sb", "quadrupole_coupling_size_MHz": 45.6, "highest_NQR_line_MHz": 13.3}, "P1": {"Vzz_1e21_V_per_m2": 2.24, "asymmetry": 0.31}, "P2": {"Vzz_1e21_V_per_m2": 1.28, "asymmetry": 0.67}, "P3": {"Vzz_1e21_V_per_m2": -0.56, "asymmetry": 0.33}}}, "ground_state": {"method": "r²SCAN+rVV10", "program": "dft", "energy_above_hull_meV_per_atom": 17, "magnetic_order": "none"}, "notes_on_the_results": {"notes": ["By Löwdin's projections, Sb's p orbital along the axis of Vzz holds 1.35 electrons, and the two across it 1.33 each on average. These counts move charge from anions to cations, so they compare only between sites with like neighbours, and to about 0.03 electron. In our tests an imbalance of under 0.2 electron followed the gradient poorly."]}, "run_times": {"this_property": ["r²SCAN+rVV10 single point with electric field gradients (20 atoms, 48 k-points): 19 s on 16 vCPUs (AMD EPYC).", "r²SCAN+rVV10 single point (20 atoms, 48 k-points): 27 s on 16 vCPUs (AMD EPYC).", "Together these used 12 vCPU-minutes."]}}